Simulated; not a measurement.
{"formula": "CuAuSe2S2", "space_group": "P2_1/m", "property": "electric field gradients and quadrupole couplings", "method": {"name": "r²SCAN", "program": "dft", "known_error": "These runs use's own PAW data, which differ from the ground state's."}, "notes": ["The gradients are for atoms at rest. Vzz is the tensor's principal value of largest size. A coupling is the size of eQVzz/h, for the isotope's tabulated quadrupole moment Q (Stone, IAEA, INDC(NDS)-0833, 2021). A site's number counts its element's sites in the structure's order.", "Spin–orbit coupling is left out, which can move the gradients at and beside Au. In our tests it moved some heavy elements' by next to nothing, and Bi's in Bi₂Se₃ by over half.", "The remaining notes are on the crystal's structure and ground state.", "r²SCAN puts Cu's and Ag's filled d levels too high, so such a compound's gap is typically 0.6 to 1.1 eV too narrow, and can close."], "caution": "Some of these results are doubtful; see the notes after them.", "structure": {"cell": {"a": 4.584, "b": 7.113, "c": 7.873, "beta": 95.37}, "sites": [["Cu", "2e", 0.4249, 0.25, 0.3393], ["Au", "2a", 0, 0, 0], ["Se", "2e", 0.5681, 0.25, 0.6413], ["Se", "2e", 0.649, 0.25, 0.0731], ["S", "4f", 0.1209, 0.5072, 0.3014]], "relaxed_in": "r²SCAN", "starting_structure": "a calculated one from the Open Quantum Materials Database"}, "values": {"sites": {"Cu": {"Vzz_1e21_V_per_m2": -1.08, "asymmetry": 0.37, "isotope": "63Cu", "quadrupole_coupling_size_MHz": 5.76, "highest_NQR_line_MHz": 2.94}, "Au": {"Vzz_1e21_V_per_m2": 22.7, "asymmetry": 0.16, "Vzz_axis": "at 89° to its shortest bond (to S)", "isotope": "197Au", "quadrupole_coupling_size_MHz": 301, "highest_NQR_line_MHz": 151}, "Se1": {"Vzz_1e21_V_per_m2": -56.3, "asymmetry": 0.38}, "Se2": {"Vzz_1e21_V_per_m2": -35.4, "asymmetry": 0.14}, "S": {"Vzz_1e21_V_per_m2": 18.4, "asymmetry": 0.83, "isotope": "33S", "quadrupole_coupling_size_MHz": 30.9, "highest_NQR_line_MHz": 17.1}}}, "ground_state": {"method": "r²SCAN", "program": "dft", "energy_above_hull_meV_per_atom": 49, "magnetic_order": "none"}, "notes_on_the_results": {"notes": ["By Löwdin's projections in the DFT code, Au's d orbitals hold 9.44 electrons, and dxy + dx²−y² − (dxz + dyz)/2 − dz² is −0.38, with z along the axis of Vzz. These counts move charge from anions to cations, so they compare only between sites with like neighbours, and to about 0.03 electron. A positive imbalance makes Vzz more positive, but uneven p orbitals, which aren't counted, often outweigh it.", "The gradient at Au is less sure than the known error says. Those of linear gold(I) were 11 to 38% too small, and those of square-planar gold(III) up to 1.9 mm/s off, most of all where the measured one is near zero.", "Where the asymmetry is near 1, Vzz's sign and axis say little."]}, "run_times": {"this_property": ["r²SCAN single point with electric field gradients (12 atoms, 160 k-points): 61 s on 4 vCPUs (Intel Xeon).", "r²SCAN single point (12 atoms, 160 k-points): 40 s on 4 vCPUs (AMD EPYC).", "Together these used 6.7 vCPU-minutes."]}}